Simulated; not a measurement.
{"formula": "Sr2IrSi", "space_group": "R3m", "property": "relaxed structure and formation energy", "method": {"name": "r²SCAN+rVV10", "program": "dft", "known_error": "On layered crystals in our tests, it missed measured formation enthalpies by 0.08 eV per atom and volumes by 1.9% on average. Its competing phases and elements may have used one too. Put on one zero, their energies agreed within 0.13 meV per atom in nine of ten, but about one magnetic run in fifty ended in another state."}, "notes": ["A learned potential took the relaxation's first steps, and DFT finished it. No distortion of lower symmetry was looked for, except any that an order of spins or orbitals brings, so the crystal may be unstable against one.", "The values with spin–orbit coupling rest on a further run, with no atom moved. All the others leave it out.", "The hull is built from a list of measured and predicted phases of these elements, in the same method. Most of those were relaxed by a learned potential and then loosely by DFT, which in a few left the potential's cell as it was.", "In our tests the cohesive energies of 22 transition metals missed by 0.4 eV per atom on average, and a compound carries its elements' errors in proportion.", "The states at the Fermi level are averaged over about 0.1 eV.", "A label such as Sr1 counts that element's sites, in the structure's order.", "Our list of phases has no other structure of this formula, so none was compared."], "values": {"formation_energy_eV_per_atom": -0.583, "energy_above_hull_meV_per_atom": 17, "cohesive_energy_eV_per_atom": 4.66, "band_gap_eV": 0.0, "states_at_fermi_level_per_eV_per_atom": 0.81, "unenhanced_sommerfeld_coefficient_mJ_per_K2_per_mol_of_atoms": 1.92, "density_g_per_cm3": 5.3, "volume_Å3_per_atom": 31.01, "magnetic_order": "none", "formation_energy_with_spin_orbit_eV_per_atom": -0.578, "band_gap_with_spin_orbit_eV": 0.0, "states_at_fermi_level_with_spin_orbit_per_eV_per_atom": 0.7, "dimensions_of_bonding": 2, "is_polar": true, "nearest_neighbours_Å": {"Ir–Si": 2.39, "Sr–Ir": 3.22, "Sr–Si": 3.22}, "neighbours": {"Sr1": "3 Ir at 3.22 Å, 3 Si at 3.22 Å and 6 Sr at 4.14 Å", "Sr2": "3 Si at 3.22 Å, 3 Ir at 3.22 Å and 6 Sr at 4.14 Å", "Ir": "3 Si at 2.39 Å and 6 Sr at 3.22 Å", "Si": "3 Ir at 2.39 Å and 6 Sr at 3.22 Å"}, "lowest_mixture_of_other_formulas": [{"formula": "SrIrSi", "space_group": "P4/nmm", "share_of_atoms": 0.75, "formation_energy_eV_per_atom": -0.8, "structure_is_from": "OQMD"}, {"formula": "Sr", "share_of_atoms": 0.25}], "energy_above_that_mixture_meV_per_atom": 17}, "structure": {"cell": {"a": 4.142, "c": 25.045}, "sites": [["Sr", "3a", 0, 0, 0], ["Sr", "3a", 0, 0, 0.1723], ["Ir", "3a", 0, 0, 0.4194], ["Si", "3a", 0, 0, 0.7529]], "relaxed_in": "r²SCAN+rVV10", "before_relaxation": {"source": "a calculated one from the Alexandria database", "space_group": "R3m", "cell": {"a": 4.183, "c": 24.972}, "sites": [["Sr", "3a", 0, 0, 0], ["Sr", "3a", 0, 0, 0.1727], ["Ir", "3a", 0, 0, 0.4196], ["Si", "3a", 0, 0, 0.753]]}}, "notes_on_the_results": {"notes": ["The strongest bonds, judged by their lengths, form layers, and the shortest contact between those is Sr–Sr at 4.69 Å.", "The formation energy is relative to fcc Sr (ferromagnetic in r²SCAN+rVV10, unlike the real metal; the moments lower that metal by about 8 meV per Sr atom), fcc Ir and diamond Si.", "The relaxed crystal is itself among the listed phases, one from Alexandria.", "No moments survive from a start with parallel spins."]}, "run_times": {"relaxation_and_ground_state": ["The learned potential PET-MAD, first guess at the structure, which DFT may not use (4 atoms): 12 s on 4 vCPUs (Intel Xeon).", "r²SCAN+rVV10 single point, 3 runs (4 atoms): from 9 s (338 k-points, light settings) to 15 s (338 k-points, spin-polarised, light settings) on 4 vCPUs (AMD EPYC), summing to 36 s.", "r²SCAN+rVV10 relaxation (4 atoms, 392 k-points, 6 steps): 19 s on 4 vCPUs (AMD EPYC).", "r²SCAN+rVV10 relaxation (4 atoms, 2,048 k-points, 5 steps): 22 s on 16 vCPUs (AMD EPYC).", "r²SCAN+rVV10 single point with band energies (4 atoms, 432 k-points, bands at 213 k-points): 18 s on 4 vCPUs (AMD EPYC).", "r²SCAN+rVV10 single point with density of states (4 atoms, 1,323 k-points): 10 s on 16 vCPUs (AMD EPYC).", "r²SCAN+rVV10+SOC single point with density of states (4 atoms, 1,323 k-points): 22 s on 16 vCPUs (AMD EPYC).", "Together these used 20 vCPU-minutes."]}}